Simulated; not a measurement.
{"formula": "Ca3HfZr2As6", "space_group": "C2/m", "property": "plasma frequency and Fermi velocity", "method": {"name": "r²SCAN", "program": "The DFT code and BoltzTraP2 26.3.1", "known_error": "In our tests on 28 metals, its plasma frequencies missed the measured ones by 13% in the median and were mostly too high, most of all in the magnets Fe and FeSn, at 1.7 and 2.6 times the measured."}, "notes": ["BoltzTraP2 interpolated the bands from 222 irreducible k-points. The sums over the Fermi surface are at 300 K, without spin–orbit coupling. The plasma frequency is Drude's, unscreened. All electrons are taken to have one mean free path λ, which isn't calculated. Correlations that make electrons heavier are left out."], "values": {"plasma_frequency_eV": 2.08, "rms_fermi_velocity_1e5_m_per_s": 5.81, "resistivity_times_mean_free_path_1e-16_ohm_m2": 67.4, "lowest_plasma_frequency_eV": 1.8, "highest_plasma_frequency_eV": 2.21, "resistivity_times_mean_free_path_along_best_axis_1e-16_ohm_m2": 60.7, "resistivity_times_mean_free_path_along_worst_axis_1e-16_ohm_m2": 85.4}, "structure": {"cell": {"a": 6.85, "b": 11.873, "c": 7.157, "beta": 108.63}, "sites": [["Ca", "2a", 0, 0, 0], ["Ca", "4g", 0, 0.3325, 0], ["Hf", "2d", 0, 0.5, 0.5], ["Zr", "4h", 0, 0.1665, 0.5], ["As", "4i", 0.2442, 0, 0.7257], ["As", "8j", 0.2407, 0.3344, 0.7254]], "relaxed_in": "r²SCAN", "starting_structure": "a calculated one from the Alexandria database"}, "ground_state": {"method": "r²SCAN", "program": "dft", "energy_above_hull_meV_per_atom": 0, "magnetic_order": "none"}, "notes_on_the_results": {"notes": ["The plasma frequency is 2.21 eV along b, 2.20 at 2° from a and 1.80 at 2° from the normal to the ab plane, with a root mean square of 2.08. On their own k-mesh, these sums have 0.11 states per eV and atom at the Fermi level.", "The resistivity times λ is 60.7 × 10⁻¹⁶ Ω m² along a, 61.2 along b and 85.4 normal to the ab plane, with a harmonic mean of 67.4."]}, "run_times": {"this_property": ["r²SCAN single point with band energies, 3 runs (12 atoms, 180 k-points): from 16 s (bands at 88 k-points) to 27 s (bands at 222 k-points) on 16 vCPUs (AMD EPYC), summing to 67 s.", "BoltzTraP2, band interpolation and Boltzmann transport, 2 runs (12 atoms, 6 bands): 5 s (88 irreducible k-points) and 5 s (222 irreducible k-points) on 4 vCPUs (AMD EPYC).", "Together these used 19 vCPU-minutes."]}}